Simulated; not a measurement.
{"formula": "Ca2MgSnN", "space_group": "P4/mmm", "property": "relaxed structure and formation energy", "method": {"name": "r²SCAN", "program": "dft", "known_error": "On compounds other than oxides and halides in our tests, it missed measured formation enthalpies by 0.06 eV per atom and volumes by 1.6% on average. Its competing phases and elements may have used any of our builds. Put on one zero, their energies agreed within 0.13 meV per atom in nine of ten, but about one magnetic run in fifty ended in another state."}, "notes": ["A learned potential took the relaxation's first steps, and DFT finished it. No distortion of lower symmetry was looked for, except any that an order of spins or orbitals brings, so the crystal may be unstable against one.", "The values with spin–orbit coupling rest on a further run, with no atom moved. All the others leave it out.", "The hull is built from a list of measured and predicted phases of these elements, in the same method. Most of those were relaxed by a learned potential and then loosely by DFT, which in a few left the potential's cell as it was.", "The states at the Fermi level are averaged over about 0.1 eV.", "The formation energy is relative to fcc Ca, hcp Mg, grey Sn and N₂ molecules.", "Our list of phases has no other structure of this formula, so none was compared."], "structure": {"cell": {"a": 5.035, "c": 4.16}, "sites": [["Ca", "2e", 0, 0.5, 0.5], ["Mg", "1a", 0, 0, 0], ["Sn", "1c", 0.5, 0.5, 0], ["N", "1b", 0, 0, 0.5]], "relaxed_in": "r²SCAN", "before_relaxation": {"source": "a calculated one from the Alexandria database", "space_group": "P4/mmm", "cell": {"a": 5.095, "c": 4.146}, "sites": [["Ca", "2e", 0, 0.5, 0.5], ["Mg", "1a", 0, 0, 0], ["Sn", "1c", 0.5, 0.5, 0], ["N", "1b", 0, 0, 0.5]]}}, "values": {"formation_energy_eV_per_atom": -0.819, "energy_above_hull_meV_per_atom": 81, "cohesive_energy_eV_per_atom": 3.6, "band_gap_eV": 0.0, "states_at_fermi_level_per_eV_per_atom": 0.34, "unenhanced_sommerfeld_coefficient_mJ_per_K2_per_mol_of_atoms": 0.81, "density_g_per_cm3": 3.73, "volume_Å3_per_atom": 21.09, "magnetic_order": "none", "formation_energy_with_spin_orbit_eV_per_atom": -0.822, "band_gap_with_spin_orbit_eV": 0.0, "states_at_fermi_level_with_spin_orbit_per_eV_per_atom": 0.36, "dimensions_of_bonding": 3, "is_polar": false, "nearest_neighbours_Å": {"Mg–N": 2.08, "Ca–N": 2.52, "Ca–Sn": 3.27}, "neighbours": {"Ca": "2 N at 2.52 Å (180° apart), 4 Mg at 3.27 Å and 4 Sn at 3.27 Å", "Mg": "2 N at 2.08 Å (180° apart), 8 Ca at 3.27 Å and 4 Sn at 3.56 Å", "Sn": "8 Ca at 3.27 Å and 4 Mg at 3.56 Å [cuboctahedron]", "N": "2 Mg at 2.08 Å (180° apart) and 4 Ca at 2.52 Å [NMg₂Ca₄ octahedron]"}, "shortest_distances_of_other_pairs_Å": {"Ca–Ca": 3.56}, "lowest_mixture_of_other_formulas": [{"formula": "Ca7Sn3N2", "space_group": "Cmmm", "share_of_atoms": 0.6, "formation_energy_eV_per_atom": -0.953, "structure_is_from": "Alexandria"}, {"formula": "Mg3N2", "space_group": "Ia-3", "share_of_atoms": 0.25, "formation_energy_eV_per_atom": -0.922, "structure_is_from": "the Materials Project"}, {"formula": "CaMgSn", "space_group": "Pnma", "share_of_atoms": 0.15, "formation_energy_eV_per_atom": -0.65, "structure_is_from": "the Materials Project"}], "energy_above_that_mixture_meV_per_atom": 81}, "notes_on_the_results": {"notes": ["No lower state came from starting with parallel or opposed spins. The first, coarse run had moments, which died in the relaxation."]}, "run_times": {"relaxation_and_ground_state": ["The learned potential PET-MAD, first guess at the structure, which DFT may not use (5 atoms): 14 s on 4 vCPUs (AMD EPYC).", "r²SCAN single point, 11 runs: from 5 s (5 atoms, 384 k-points, light settings) to 23 s (10 atoms, 160 k-points, spin-polarised, light settings) on 4 vCPUs (AMD EPYC), summing to 1.8 min.", "r²SCAN relaxation, 3 runs (5 atoms): from 16 s to 20 s (both of those: 350 k-points, spin-polarised, 5 steps) on 4 vCPUs (AMD EPYC), summing to 53 s.", "r²SCAN single point with band energies (5 atoms, 432 k-points, bands at 198 k-points): 17 s on 4 vCPUs (AMD EPYC).", "r²SCAN single point with density of states (5 atoms, 224 k-points, 1,792-point k-mesh for the density of states): 13 s on 4 vCPUs (AMD EPYC).", "r²SCAN+SOC single point with density of states (5 atoms, 224 k-points, 1,792-point k-mesh for the density of states): 15 s on 16 vCPUs (AMD EPYC).", "Together these used 18 vCPU-minutes."]}}